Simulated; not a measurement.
{"formula": "K3Pb2PaS6", "space_group": "C2/m", "property": "lattice thermal conductivity", "of": {"temperature_K": 600}, "method": {"name": "the phonons' Boltzmann equation with three-phonon, four-phonon and isotope scattering, and wave-like tunnelling between branches, on forces from r²SCAN+rVV10", "program": "The DFT code, phono3py 4.13 and FourPhonon 1.3, with our own scripts for the force constants", "known_error": "In our tests near 300 K, some in PBEsol, crystals that were too anharmonic for this method or had imaginary modes came out at 0.3 to 4 times the measured value."}, "notes": ["The crystal is taken as perfectly ordered, and any mixing of its elements on one kind of site, as in a solid solution, would usually lower the conductivity, and greatly if their masses differ widely.", "Pa is taken as one isotope, and the defects that radioactive decay leaves in a real crystal, which lower its conductivity, are left out.", "Wavevectors q are in the reciprocal axes of the conventional cell.", "The vibrations are calculated without spin–orbit coupling, which can shift them with such heavy atoms.", "The remaining notes are on the crystal's structure and ground state.", "Few compounds of Pa have been made, so a missing competing phase is likelier than usual.", "Without spin–orbit coupling, the gap in r²SCAN+rVV10 of a compound of Pb, Bi or Po can be far wider than the real one, as it is in PbTe and Bi₂Te₃.", "With spin–orbit coupling a gap in r²SCAN+rVV10 is usually too narrow, so it needn't be nearer the real one than the gap without."], "caution": "Some of these results are doubtful; see the notes after them.", "values": {"conductivity_W_per_m_K": null}, "structure": {"cell": {"a": 7.301, "b": 12.615, "c": 7.555, "beta": 108.76}, "sites": [["K", "2a", 0, 0, 0], ["K", "4g", 0, 0.3242, 0], ["Pb", "4h", 0, 0.1653, 0.5], ["Pa", "2d", 0, 0.5, 0.5], ["S", "4i", 0.2698, 0, 0.712], ["S", "8j", 0.2214, 0.3485, 0.7102]], "relaxed_in": "r²SCAN+rVV10", "starting_structure": "a calculated one from the Alexandria database"}, "ground_state": {"method": "r²SCAN+rVV10", "program": "dft", "energy_above_hull_meV_per_atom": 0, "magnetic_order": "none"}, "notes_on_the_results": {"notes": ["The conductivity isn't settled, since in displacements as large as thermal motion's at 600 K the cubic forces are 30.2% of the harmonic ones, and we trust force constants of the lattice at rest only up to 30%. The fitted force constants give no imaginary phonon.", "Its phonons' widths are on average 9.6% of their frequencies, where we trust this perturbation theory only up to 8%. The solution itself came to 0.75 W/(m K), as a mean over directions. That and the figures below may be far off, and count as no values. In our tests, crystals that were too anharmonic mostly came out at 0.4 to 0.9 times their measured conductivities, but CuI at 4 times. The force constants were fitted to the forces in 118 randomly displaced supercells, with Born charges found by perturbation theory with r²SCAN.", "By direction, the solution came to 0.87 W/(m K) along a, 0.81 along b and 0.60 along c, and its principal values are 0.56, 0.81 and 0.87. The lowest lies 1° from the normal to a and b.", "The heat capacity is 1.49 MJ/(m³ K). In displacements as large as classical thermal motion's, the cubic forces are 30% of the harmonic ones. The strongest bonds set that figure, which says little of a loosely held atom. Over all the modes, most of which carry little heat, the phonons' widths are on average 9.6% of their frequencies. Four-phonon collisions make 16% of the scattering of those that carry the heat.", "Half of the heat is carried by phonons below 29 cm⁻¹, and nine tenths below 136, in a spectrum that reaches 322. Half is carried by free paths of over 11 nm, in modes that hold 0.65% of the heat capacity. Half is carried by phonons that are faster than 1.8 km/s, and half by those that live longer than 4.8 ps. These medians follow whichever modes still carry the heat, so more scattering can raise them.", "By frequency, in steps of 20 cm⁻¹ from zero, the shares of the heat are 26, 40, 12, 5, 3, 3, 1, 1, 2 and 2%, with 5% above 200. By branch, counted from the lowest at each wavevector, the first 6 carry 32, 21, 23, 1, 1 and 2%, and the other 30 together 21%.", "These are the 8 modes with the largest shares of the heat on this mesh of 810 wavevectors, each with its number of equivalent wavevectors, its frequency, speed and lifetime, and their joint share: branch 3 at q = (1/9, 0, 0), ×2, 20 cm⁻¹, 3.8 km/s, 21 ps, 3.4%; branch 3 at q = (0, 0, 1/9), ×2, 18 cm⁻¹, 3.3 km/s, 28 ps, 3.3%; branch 1 at q = (0, 1/5, 1/9), ×4, 14 cm⁻¹, 2.2 km/s, 35 ps, 3.2%; branch 3 at q = (0, 1/5, 0), ×2, 21 cm⁻¹, 3.9 km/s, 13 ps, 2.3%; branch 1 at q = (1/9, 0, −1/9), ×2, 10 cm⁻¹, 1.8 km/s, 61 ps, 2.2%; branch 1 at q = (1/9, 1/5, 0), ×4, 13 cm⁻¹, 1.8 km/s, 29 ps, 1.9%; branch 3 at q = (1/9, 1/5, −1/9), ×4, 29 cm⁻¹, 3.6 km/s, 7.0 ps, 1.7%; branch 1 at q = (0, 1/5, 0), ×2, 8 cm⁻¹, 1.5 km/s, 57 ps, 1.6%. The modes nearest Γ also stand for the longer waves that the mesh misses, so their shares, and those of the lowest frequencies, depend on the mesh. The four-phonon rates are sampled at random, so the lifetime and share of a mode that is scattered mostly that way can be far off.", "It would be 14% higher without four-phonon scattering, the same with one isotope of each element, and the same by relaxation times, which treat every collision as resisting the flow. Tunnelling between modes gives 34% of it, or 0.25 W/(m K), which is left out of the shares of the heat above. Our own correction for the longest sound waves, which phono3py's mesh samples poorly, gives 9% of the conductivity. In grains of 100 nm, whose walls scatter every phonon, it is 0.66 W/(m K), or 88% as much. That includes 0.25 W/(m K) of tunnelling, which was calculated again with the walls' scattering added to the modes' widths. Of the heat in those grains, tunnelling aside, half is carried below 34 cm⁻¹ and nine tenths below 162, and the lowest three branches carry 70%. With tunnelling, the conductivity within such a grain is 0.77 W/(m K) along a, 0.72 along b and 0.52 along c. Tunnelling isn't calculated again for the mean values without four-phonon scattering and with one isotope of each element, but is held at 0.25 W/(m K).", "By the fitted force constants, the lowest optical mode at Γ is 55 cm⁻¹, moving the atoms mostly along c, with 96% of its kinetic energy on Pb; and the lowest mode of the waves that double the cell, at q = (0, 0, 1/2), is 32 cm⁻¹, moving the atoms mostly along a, with 72% of its kinetic energy on Pb and 19% on Pa. Under 40 cm⁻¹ the fit can be off by tens of cm⁻¹, and can hide a weak instability. A mode can be low because its atoms are heavy, so these shares needn't show which atom is held most loosely.", "At 600 K its phonons are strongly damped. Heat then also shifts their frequencies, which is left out, and can change the value by a third or more.", "A separate calculation of its harmonic spectrum, by frozen waves, found no imaginary mode at its own wavevectors."]}, "run_times": {"this_property": ["Drawing of randomly displaced supercells: 1 s on 4 vCPUs (Intel Xeon).", "r²SCAN+rVV10 single point, 122 runs: from 9 s (36 atoms, 6 k-points) to 75 s (60 atoms, 6 k-points) on 16 vCPUs (Intel Xeon), summing to 39 min.", "r²SCAN DFPT permittivity and Born charges with their ground state (12 atoms, 60 k-points, 96-point k-mesh for the field's response in a reduced basis, 384-point k-mesh for the sum of the electric susceptibility): 4.5 min on 16 vCPUs (Intel Xeon).", "phono3py and FourPhonon, phonon Boltzmann transport with three-phonon scattering and randomly sampled four-phonon processes, after a fit of force constants to given forces (12 atoms, 810 three-phonon q-points): 7.5 min on 16 vCPUs (AMD EPYC).", "Together these used 14 vCPU-hours."]}}